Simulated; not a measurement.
{"formula": "KNaAg2Se2", "space_group": "P-3m1", "property": "spin–orbit splittings at the band edges", "method": {"name": "r²SCAN with spin–orbit coupling", "program": "dft", "known_error": "In our tests on 11 semiconductors with no atom heavier than tellurium, r²SCAN's split-off energies were typically 5% under the measured ones (in Carrier and Wei, arXiv:cond-mat/0403409), while its gaps are usually too narrow, and its spin splittings have had only one test against measurement (Sakano et al., arXiv:1205.3005)."}, "notes": ["The bands, and so the gap, were made self-consistent with spin–orbit coupling, with no atom moved.", "The crystal has an inversion, which with time reversal keeps every level twofold, so no band's spins are split.", "The remaining notes are on the crystal's structure and ground state.", "r²SCAN+rVV10 puts Cu's and Ag's filled d levels too high, so such a compound's gap is typically 0.6 to 1.1 eV too narrow, and can close."], "values": {"r²SCAN_gap_without_the_coupling_eV": 0.54, "r²SCAN_gap_with_the_coupling_eV": 0.5, "valence_top_at": "Γ", "conduction_bottom_at": "Γ", "valence_spin_splitting_meV": 0, "valence_spin_splitting_coefficient_α_eV_Å": 0, "conduction_spin_splitting_meV": 0, "conduction_spin_splitting_coefficient_α_eV_Å": 0}, "structure": {"cell": {"a": 4.524, "c": 8.032}, "sites": [["K", "1a", 0, 0, 0], ["Na", "1b", 0, 0, 0.5], ["Ag", "2d", "1/3", "2/3", 0.2993], ["Se", "2d", "1/3", "2/3", 0.727]], "relaxed_in": "r²SCAN+rVV10", "starting_structure": "a calculated one from the Alexandria database"}, "ground_state": {"method": "r²SCAN+rVV10", "program": "dft", "energy_above_hull_meV_per_atom": 23, "magnetic_order": "none"}, "notes_on_the_results": {"notes": ["Without the coupling, neither edge is a threefold level that lies clear of the other bands, so no split-off energy is given."]}, "run_times": {"this_property": ["r²SCAN single point, 2 runs (6 atoms): 5 s (75 k-points) and 10 s (320 k-points) on 4 vCPUs (Intel Xeon).", "r²SCAN single point with band energies, 2 runs (6 atoms, 196 k-points): 7 s (bands at 13 k-points) and 13 s (bands at 117 k-points) on 4 vCPUs (Intel Xeon).", "r²SCAN+SOC single point with band energies (6 atoms, 144 k-points, with a search for the band edges over many further k-points): 9 s on 16 vCPUs (Intel Xeon).", "Together these used 4.7 vCPU-minutes."]}}